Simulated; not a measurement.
{"formula": "Sn3Ge", "space_group": "P-4m2", "property": "surface energy and work function", "of": {"face": "(1 0 1)", "terminations": ["SnGe, with Sn at 0.86 Å beneath it as cut", "Sn, with Sn at 0.12 Å and SnGe at 0.98 Å beneath it as cut"]}, "method": {"name": "r²SCAN on a slab", "program": "dft", "known_error": "In our r²SCAN tests, work functions were 0.2 eV too low on average and up to 0.7 (37 faces of 16 crystals), and five elements' mean surface energies within 21% of measurement; compounds' are untested."}, "notes": ["The surface stress is rough: in our test on one face of a metal, it went from 0.8 to 1.9 N/m with the mesh and the thickness.", "The cut breaks 2.9 Sn–Ge (2.69 Å) and 2.9 Sn–Sn (2.81 Å) bonds per nm², for the two new faces together.", "The slab's two sides differ, so its energy and stress are their means, and any pair of numbers is in the order of the terminations.", "The slab is bare and stoichiometric. A learned potential (PET-OMat) chose its cut and starting positions, from which r²SCAN relaxed it, with its middle held. A reconstruction may have been missed, and no other thickness was tried.", "The values leave out spin–orbit coupling.", "The remaining notes are on the crystal's structure and ground state.", "r²SCAN puts grey tin, the reference for Sn, about 0.1 eV per atom too far below white tin, the metal (against the real difference in Mehl et al., arXiv:2010.07168). So a metal's formation energy can be about 0.1 eV too high for each Sn atom, as our fit to measured intermetallics also finds, with a wide scatter. That changes its energy above the hull only where elemental Sn is a competing phase."], "caution": "Some of these results are doubtful; see the notes after them.", "values": {"mean_surface_energy_J_per_m2": 0.71, "work_function_eV": [4.49, 4.44], "mean_tensile_surface_stress_averaged_over_directions_N_per_m": 0.4, "outer_atoms_move_out_from_slab_middle_A": [{"Ge": 0.38, "Sn": -0.85}, {"Sn": 0.41}]}, "structure": {"cell": {"a": 4.486, "c": 6.37}, "sites": [["Sn", "1a", 0, 0, 0], ["Sn", "2g", 0, 0.5, 0.266], ["Ge", "1c", 0.5, 0.5, 0.5]], "relaxed_in": "r²SCAN", "starting_structure": "an ordered model of a disordered alloy, made by putting other elements into a structure from the Materials Project or the Crystallography Open Database and relaxing it with the learned potential PET-OMat", "slab": {"atoms": 16, "thickness_A": 14.7, "surface_cell": {"a": 4.49, "b": 7.79, "gamma": 90.0}}}, "ground_state": {"method": "r²SCAN", "program": "dft", "energy_above_hull_meV_per_atom": 40, "magnetic_order": "none"}, "notes_on_the_results": {"notes": ["Relaxing moves Sn atoms by up to 1.3 Å, so the values are of a face that has rearranged, and may no longer end as it was cut.", "Another cut of this face gives 0.77 J/m², as the mean of its two sides."]}, "run_times": {"this_property": ["The learned potential PET-OMat, first guess at the structure, which DFT may not use (4 atoms): 8 s on 4 vCPUs (Intel Xeon).", "The learned potential PET-OMat, screening and relaxations of candidate slabs, 3 runs (at most 112 atoms): from 34 s (1 face) to 3.2 min (12 faces) on 16 vCPUs (Intel Xeon), summing to 4.7 min.", "r²SCAN relaxation in a fixed cell, 5 runs (cell with vacuum): from 22 s (12 atoms, 54 k-points, 5 steps) to 2.5 min (32 atoms, 25 k-points, 11 steps) on 16 vCPUs (AMD EPYC), summing to 6.0 min.", "r²SCAN single point, 8 runs: from 15 s (8 atoms, 975 k-points) to 71 s (32 atoms, 49 k-points, cell with vacuum) on 16 vCPUs (AMD EPYC), summing to 4.5 min.", "r²SCAN single point, 2 runs (4 atoms): 32 s (1,755 k-points) and 51 s (1,638 k-points) on 4 vCPUs (AMD EPYC).", "Together these used 4.2 vCPU-hours.", "These runs were for 5 cuts of its faces together."]}}